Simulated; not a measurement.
{"formula": "AuHI", "space_group": "Fmmm", "property": "refractive index and optical absorption", "method": {"name": "r²SCAN+rVV10 by independent particles, moved to HSE06's gap, without excitons, local fields, phonons or spin–orbit coupling", "program": "dft", "known_error": "In our tests on 54 crystals with direct gaps over 1.2 eV, it missed the refractive index measured below the gap by 3% on average, while Abbe numbers were about a quarter too high, and absorption near the edge was often only half the measured."}, "notes": ["Local fields would lower the index and the absorption most for light polarised perpendicular to its chains. If p, d or f levels of Au and I form a band edge, spin–orbit coupling mixes them, which can shrink the spread between polarisations.", "The onsets share the error of HSE06's gap. In our tests on 150 semiconductors to which it gave 1 to 4 eV, HSE06 missed the measured gap by 0.3 eV on average, and was up to about 1 eV too narrow in ionic ones.", "Coordinates of k are in the reciprocal axes of the conventional cell.", "The remaining notes are on the crystal's structure and ground state.", "In our tests on compounds of Rh, Ir, Pd, Pt or Au with oxygen or a halogen, the gap in r²SCAN+rVV10 was typically 30 to 50% narrower than HSE06's, which may itself be too wide."], "caution": "Some of these results are doubtful; see the notes after them.", "values": {"refractive_index_at_long_wavelengths": 2.58, "electronic_permittivity": 6.66, "refractive_index_at_589_nm": 2.84, "refractive_index_at_589_nm_by_polarisation": {"along a": 3.37, "along b": 2.27, "along c": 2.78}, "birefringence_at_long_wavelengths": 0.814, "birefringence_at_589_nm": 1.1, "abbe_number": null, "onset_of_direct_absorption_at_1_per_μm_eV": 3.02, "onset_above_band_gap_eV": 0.85, "onset_of_direct_absorption_at_10_per_μm_eV": 3.22, "direct_absorption_at_589_nm_per_μm": 0, "efficiency_of_an_ideal_solar_cell_0.5_μm_thick_by_direct_absorption_percent": 2.9}, "structure": {"cell": {"a": 6.516, "b": 6.653, "c": 12.819}, "sites": [["Au", "8g", 0.2093, 0, 0], ["H", "8i", 0, 0, 0.0836], ["I", "8i", 0, 0, 0.347]], "relaxed_in": "r²SCAN+rVV10", "starting_structure": "a calculated one from the Alexandria database"}, "ground_state": {"method": "r²SCAN+rVV10", "program": "dft", "energy_above_hull_meV_per_atom": 24, "magnetic_order": "none"}, "notes_on_the_results": {"notes": ["Every transition is moved up by 0.44 eV, which makes the least direct gap 3.02 eV, as in HSE06. The band gap in HSE06 is 2.17 eV, and without phonons nothing is absorbed between the two.", "The transition across r²SCAN+rVV10's least direct gap, at the zone-boundary point k = (0, 0, 1), is allowed: its Kane energy 2|p|²/m is 4.95 eV, as a mean over polarisations (15 along a, 0.00 along b and 0.00 along c).", "Some polarisation reaches 1 per μm at 3.02 eV, and at 3.28 eV all of them do, a spread of 0.26 eV. By axis, it is first reached at 3.02 eV along a, 3.28 eV along b and 3.02 eV along c.", "Up to 10 eV, the mean ε₂, smoothed by 0.1 eV, has peaks of 15 at 3.6 eV, 9.3 at 5.0 eV and 4.8 at 8.8 eV.", "The mean index rises by 0.2683 from 656 to 486 nm, for an Abbe number of 6.9, which doesn't count, since with phonons the crystal would absorb some of that light across its indirect gap.", "Sunlight (AM1.5G) offers 11.2 mA/cm² above the band gap of 2.17 eV, of which a film 500 nm thick on a mirror, with no reflection at its front, absorbs 1.7 by direct transitions. With only the radiative loss of a perfect absorber with that gap, a film's efficiency would be 2.9%. With so indirect a gap a real film also absorbs with a phonon's help, as silicon does, and could be far more efficient.", "Spin–orbit coupling, which is left out, narrows the least direct gap by 0.16 eV, and may move the onsets by as much."]}, "run_times": {"this_property": ["HSE06 single point with band energies (6 atoms, 75 k-points, bands at 4 k-points): 8 s on 16 vCPUs (Intel Xeon).", "r²SCAN+rVV10 single point with independent-particle optics (6 atoms, 144 k-points, 36-point k-mesh for the optics, 64 bands, k·p interpolation between the k-points): 31 s on 4 vCPUs (Intel Xeon).", "r²SCAN+rVV10 single point with independent-particle optics (6 atoms, 144 k-points, 1 k-point for the optics, 13 empty bands): 15 s on 4 vCPUs (Intel Xeon).", "Together these used 5.2 vCPU-minutes."]}}